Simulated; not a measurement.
{"formula": "Nb2PtGa", "space_group": "Pmmm", "property": "plasma frequency and Fermi velocity", "method": {"name": "r²SCAN", "program": "Our DFT code and BoltzTraP2 26.3.1", "known_error": "In our tests on 28 metals, its plasma frequencies missed the measured ones by 13% in the median and were mostly too high, most of all in the magnets Fe and FeSn, at 1.7 and 2.6 times the measured."}, "notes": ["BoltzTraP2 interpolated the bands from 510 irreducible k-points. The sums over the Fermi surface are at 300 K, without spin–orbit coupling. The plasma frequency is Drude's, unscreened. All electrons are taken to have one mean free path λ, which isn't calculated. Correlations that make electrons heavier are left out."], "values": {"plasma_frequency_eV": 5.21, "rms_fermi_velocity_1e5_m_per_s": 5.11, "resistivity_times_mean_free_path_1e-16_ohm_m2": 10.3, "lowest_plasma_frequency_eV": 3.58, "highest_plasma_frequency_eV": 5.87, "resistivity_times_mean_free_path_along_best_axis_1e-16_ohm_m2": 8.02, "resistivity_times_mean_free_path_along_worst_axis_1e-16_ohm_m2": 18.1}, "structure": {"cell": {"a": 2.825, "b": 4.129, "c": 5.563}, "sites": [["Nb", "2q", 0, 0, 0.2532], ["Pt", "1f", 0.5, 0.5, 0], ["Ga", "1h", 0.5, 0.5, 0.5]], "relaxed_in": "r²SCAN", "starting_structure": "a calculated one from the Alexandria database"}, "ground_state": {"method": "r²SCAN", "program": "our DFT code", "energy_above_hull_meV_per_atom": 81, "magnetic_order": "none"}, "repeats": [{"of": "a sum over the Fermi surface", "report": ["Fermi surface at 300 K, on the structure that our DFT code relaxed, by BoltzTraP2 on VASP's bands in r²SCAN without spin–orbit coupling.", "The plasma frequency is 5.88 eV along c, 5.87 along a and 3.71 along b, with a root mean square of 5.25. The root-mean-square velocity is 5.10 × 10⁵ m/s. On its own k-mesh and at 300 K, this sum has 0.66 states per eV and atom at the Fermi level.", "With one mean free path for all electrons, the resistivity times that path is 7.96 × 10⁻¹⁶ Ω m² along a, 8.97 along c and 16.9 along b, with a harmonic mean of 10.1.", "Each run chooses its own uniform k-mesh, which here has 8,448 points, so part of any difference from another run may be the mesh's."], "run_times": {"this_calculation": ["BoltzTraP2, band interpolation and Boltzmann transport, 3 runs (4 atoms, 4 bands): from 10 s (192 irreducible k-points) to 15 s (1,278 irreducible k-points) on 4 vCPUs (AMD EPYC), summing to 39 s."]}}], "notes_on_the_results": {"notes": ["The plasma frequency is 5.87 eV along a, 5.85 along c and 3.58 along b, with a root mean square of 5.21. On their own k-mesh, these sums have 0.65 states per eV and atom at the Fermi level.", "The resistivity times λ is 8.02 × 10⁻¹⁶ Ω m² along a, 8.99 along c and 18.1 along b, with a harmonic mean of 10.3."]}, "run_times": {"this_property": ["Our DFT code, r²SCAN single point with band energies, 3 runs (4 atoms, 672 k-points): from 17 s (bands at 192 k-points) to 19 s (bands at 320 k-points) on 4 vCPUs (Intel Xeon), summing to 53 s.", "BoltzTraP2, band interpolation and Boltzmann transport, 2 runs (4 atoms, 4 bands): 8 s (192 irreducible k-points) and 9 s (510 irreducible k-points) on 4 vCPUs (AMD EPYC).", "Together these used 4.7 vCPU-minutes."]}}